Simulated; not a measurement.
{"formula": "ZrSiTe", "space_group": "P4/nmm", "property": "thermal expansion", "method": {"name": "the quasi-harmonic approximation to first order (Grüneisen's relation), by finite displacements in r²SCAN+rVV10", "program": "The DFT code for the forces and stresses, with our own scripts for the phonons and their sums", "known_error": "In our test of r²SCAN+rVV10 on four simple layered crystals, none of them a halide, a metal or a magnet, the mean coefficient was up to 15% from the measured one, and an axis's up to a third."}, "notes": ["The phonons are frozen waves at the 12 distinct wavevectors of a superlattice 14.7 Å across, in supercells of up to 24 atoms, with the crystal pulled and pushed by up to 0.8%. The modes that bend and part the layers lie in a small part of the zone, so our own scripts interpolate the force constants to a dense mesh, leaving out the long-range field of any polar mode.", "The modes and the stiffness are kept as at 0 K, so above 300 K a real crystal's coefficient usually rises further than these do.", "The full quasi-harmonic approximation, which lets the crystal soften as it swells, is no surer than the first order. Here the full approximation takes each frequency as a straight line in the strain. In our test on seven cubic crystals, a fifth to a third of its rise over the first-order value came from that simplification.", "The listed modes are at the volume of 0 K, and their Grüneisen parameters are for pressure from all sides. A single mode's is less sure than a group's, above all at a low frequency.", "In a metal the axes are much less sure than their mean.", "Left out are defects, melting and other changes of phase, and any anharmonicity beyond the modes' shift with strain.", "A mean coefficient is over the directions, and at one temperature unless a range is named. The bulk moduli are Reuss's bound. Those at 0 and 300 K are the static lattice's at those temperatures' volumes, so they have only the softening that comes from swelling. The modes are grouped by frequency, and their Grüneisen parameters are weighted by heat capacity. Those, the thermal pressures and any compliances are at the volume of 0 K with zero-point motion, and the mean coefficient is the thermal pressure over three times the modulus there.", "Wavevectors q are in the reciprocal axes of the conventional cell.", "The values leave out spin–orbit coupling."], "caution": "Some of these results are doubtful; see the notes after them.", "structure": {"origin_choice": 2, "cell": {"a": 3.683, "c": 9.877}, "sites": [["Zr", "2c", 0.25, 0.25, 0.2156], ["Si", "2a", 0.75, 0.25, 0], ["Te", "2c", 0.25, 0.25, 0.6485]], "relaxed_in": "r²SCAN+rVV10", "starting_structure": "a measured one from the Crystallography Open Database"}, "values": {"mean_linear_expansion_at_300_K_1e-6_per_K": 12.9, "expansion_by_axis_at_300_K_1e-6_per_K": {"a": 7.5, "b": 7.5, "c": 24}, "thermal_pressure_by_axis_at_300_K_MPa_per_K": {"a": 2.4, "b": 2.4, "c": 1.3}, "compliances_at_0_K_per_TPa": {"S11 + S12": 5.58, "S13": -4.37, "S33": 34.5}, "mean_linear_expansion_by_temperature_1e-6_per_K": {"100 K": 8.8, "200 K": 12.0, "300 K": 12.9, "400 K": 13.3, "500 K": 13.5, "700 K": 13.9, "1000 K": null, "1300 K": null}, "mean_linear_expansion_from_300_to_1000_K_1e-6_per_K": null, "fully_quasi_harmonic_expansion_at_300_K_1e-6_per_K": 14.3, "electrons_part_of_expansion_1e-6_per_K": 0.3, "mean_gruneisen_parameter_at_300_K": 0.8, "mean_frequency_by_third_of_the_modes_cm-1": {"lowest": 100, "middle": 188, "highest": 282}, "gruneisen_parameter_by_third_of_the_modes": {"lowest": 1.1, "middle": 0.8, "highest": 0.4}, "part_of_mean_expansion_by_third_of_the_modes_1e-6_per_K": {"lowest": 6.4, "middle": 4.0, "highest": 2.2}, "thermal_pressure_at_300_K_MPa_per_K": 1.4, "zero_point_swelling_percent_of_volume": 0.46, "volume_at_300_K_Å3_per_atom": 22.62, "density_at_300_K_g_per_cm3": 6.04, "static_bulk_modulus_GPa": 37, "bulk_modulus_at_0_K_GPa": 35, "bulk_modulus_at_300_K_GPa": 33, "heat_capacity_at_constant_pressure_at_300_K_J_per_K_mol_atoms": 23.4, "specific_heat_at_300_K_J_per_g_K": 0.285, "electrons_part_of_heat_capacity_J_per_K_mol_atoms": 0.1, "calculated_wavevectors": [{"at": "Γ", "modes_as_cm-1_and_gruneisen_parameter": [[73, 1.9], [73, 1.9], [104, 2.0], [149, -0.2], [150, 0.8], [150, 0.8], [197, 1.12], [197, 1.12], [218, 0.72], [218, 0.72], [230, 0.28], [243, 0.65], [243, 0.65], [309, 0.31], [334, 0.24]]}, {"at": "Z", "modes_as_cm-1_and_gruneisen_parameter": [[28, 7.7], [28, 7.7], [29, 7.2], [66, 0.5], [66, 0.5], [89, 0.1], [152, 1.0], [152, 1.0], [158, 0.9], [196, 1.01], [196, 1.01], [217, 0.72], [217, 0.72], [223, 0.0], [244, 0.71], [244, 0.71], [311, 0.37], [338, 0.46]]}, {"at": "q = (1/4, 0, 0)", "modes_as_cm-1_and_gruneisen_parameter": [[68, 1.6], [77, 1.6], [89, -0.1], [90, 2.1], [94, 1.8], [109, 0.2], [162, 0.9], [166, 0.9], [186, 0.73], [190, 1.1], [205, 0.69], [206, 0.52], [230, 0.53], [249, 0.43], [275, 0.47], [291, 0.43], [312, 0.37], [329, 0.38]]}, {"at": "q = (1/4, 0, 1/2)", "modes_as_cm-1_and_gruneisen_parameter": [[61, -1.0], [77, -0.1], [79, 1.9], [91, 1.5], [101, 1.8], [118, 1.4], [164, 0.7], [164, 1.1], [181, 0.3], [188, 0.9], [206, 0.77], [210, 0.74], [230, 0.59], [248, 0.31], [276, 0.39], [294, 0.38], [314, 0.36], [333, 0.36]]}, {"at": "X", "modes_as_cm-1_and_gruneisen_parameter": [[88, 0.5], [88, 0.5], [116, 2.0], [116, 2.0], [128, 0.7], [128, 0.7], [169, 0.8], [169, 0.8], [183, 0.75], [183, 0.75], [215, 0.44], [215, 0.44], [266, 0.37], [266, 0.37], [294, 0.33], [294, 0.33], [327, 0.44], [327, 0.44]]}, {"at": "R", "modes_as_cm-1_and_gruneisen_parameter": [[90, 1.1], [90, 1.1], [116, 2.0], [116, 2.0], [124, 0.2], [124, 0.2], [170, 0.84], [170, 0.84], [184, 0.82], [184, 0.82], [217, 0.56], [217, 0.56], [266, 0.35], [266, 0.35], [294, 0.34], [294, 0.34], [326, 0.45], [326, 0.45]]}, {"at": "q = (1/4, 1/4, 0)", "modes_as_cm-1_and_gruneisen_parameter": [[85, 1.4], [86, 0.2], [93, 1.4], [103, 1.4], [110, 0.2], [134, 1.5], [159, 1.0], [176, 0.77], [191, 0.64], [193, 0.68], [199, 0.45], [204, 1.19], [216, 0.5], [274, 0.33], [280, 0.64], [283, 0.46], [309, 0.39], [327, 0.38]]}, {"at": "q = (1/4, 1/4, 1/2)", "modes_as_cm-1_and_gruneisen_parameter": [[87, 1.2], [87, 0.9], [92, 1.4], [96, 0.3], [119, 1.5], [128, 0.9], [157, 1.0], [178, 0.93], [188, 0.53], [195, 0.78], [201, 0.97], [202, 0.64], [217, 0.61], [274, 0.32], [280, 0.74], [281, 0.49], [310, 0.37], [326, 0.39]]}, {"at": "q = (1/2, 1/4, 0)", "modes_as_cm-1_and_gruneisen_parameter": [[94, 1.3], [94, 1.3], [118, 0.4], [118, 0.4], [128, 1.6], [128, 1.6], [166, 0.6], [166, 0.6], [199, 0.81], [199, 0.81], [211, 0.74], [211, 0.74], [233, 0.36], [233, 0.36], [298, 0.48], [298, 0.48], [316, 0.47], [316, 0.47]]}, {"at": "q = (1/2, 1/4, 1/2)", "modes_as_cm-1_and_gruneisen_parameter": [[93, 1.3], [93, 1.3], [119, 0.3], [119, 0.3], [126, 1.6], [126, 1.6], [167, 0.6], [167, 0.6], [199, 0.82], [199, 0.82], [210, 0.7], [210, 0.7], [233, 0.32], [233, 0.32], [296, 0.44], [296, 0.44], [316, 0.46], [316, 0.46]]}, {"at": "M", "modes_as_cm-1_and_gruneisen_parameter": [[107, 1.4], [107, 1.4], [109, 0.4], [109, 0.4], [121, 1.4], [121, 1.4], [178, 0.56], [178, 0.56], [204, 0.77], [204, 0.77], [206, 0.21], [206, 0.21], [217, 0.88], [217, 0.88], [300, 0.39], [300, 0.39], [310, 0.55], [310, 0.55]]}, {"at": "A", "modes_as_cm-1_and_gruneisen_parameter": [[106, 1.4], [106, 1.4], [113, 0.5], [113, 0.5], [116, 1.4], [116, 1.4], [177, 0.54], [177, 0.54], [205, 0.95], [205, 0.95], [206, 0.22], [206, 0.22], [215, 0.73], [215, 0.73], [299, 0.52], [299, 0.52], [308, 0.6], [308, 0.6]]}]}, "measured": ["The measured bulk modulus is 40.9 ± 2.5 GPa, with a pressure derivative of 9.2, by x-ray diffraction under pressure, on a single crystal (Krottenmüller et al., arXiv:2002.01175, 2020).", "Measured: bulk modulus 40.9 GPa (single crystal, high-pressure single-crystal X-ray diffraction).", "Measured: density 6.309 g/cm³ (tetragonal, X-ray density from lattice parameters).", "Measured: volume 21.58 Å³/atom (diffraction)."], "ground_state": {"method": "r²SCAN+rVV10", "program": "dft", "energy_above_hull_meV_per_atom": 0, "magnetic_order": "none"}, "notes_on_the_results": {"notes": ["As a check, a set that samples the zone more coarsely (the 8 distinct wavevectors of a superlattice 10.4 Å across, in supercells of up to 24 atoms) gives a mean coefficient of 13.0 × 10⁻⁶/K and a mean Grüneisen parameter of 0.81, both at 300 K. Along an axis the two sets' coefficients differ by up to 0.3 × 10⁻⁶/K.", "By 1000 K its length along an axis has changed by over 1.7%, beyond which this first-order theory isn't trusted. At face value, and if the crystal stays solid, its mean coefficients in 10⁻⁶/K are 14.2 at 1000 K, 14.5 at 1300 K and an average of 13.7 from 300 to 1000 K, none of which is counted as a result.", "In the coarser set of wavevectors, the Grüneisen parameters of the groups of modes differ by up to 0.01, and their mean frequencies by up to 1%.", "Modes with a negative Grüneisen parameter cancel under 1% of what the rest adds to the mean coefficient. In the coarser set that share is 0%.", "In DFT the crystal has no imaginary mode at the wavevectors that were calculated for these numbers, at the volume that it has at rest. The electrons are smeared by 0.25 eV, which can hide an instability that comes from states near the Fermi level. The crystal is stable throughout the zone in the learned potentials PET-OMAD, PET-MAD and PET-OMat, on structures that the potentials relaxed and DFT didn't.", "A separate calculation of its harmonic spectrum, by frozen waves, found no imaginary mode at its own wavevectors."]}, "run_times": {"this_property": ["The learned potential PET-OMAD, relaxation, and quasi-harmonic phonons in supercells (6-atom unit cell): 86 s on 4 vCPUs (AMD EPYC).", "The learned potential PET-MAD, relaxation, and quasi-harmonic phonons in supercells (6-atom unit cell): 1.9 min on 4 vCPUs (AMD EPYC).", "The learned potential PET-OMat, relaxation, and quasi-harmonic phonons in supercells (6-atom unit cell): 86 s on 4 vCPUs (AMD EPYC).", "r²SCAN+rVV10 single point, 38 runs (6 atoms): from 11 s (726 k-points) to 20 s (196 k-points) on 4 vCPUs (AMD EPYC), summing to 10 min.", "r²SCAN+rVV10 single point, 148 runs: from 8 s (12 atoms, 98 k-points) to 33 s (24 atoms, 60 k-points) on 16 vCPUs, summing to 42 min.", "Together these used 12 vCPU-hours."]}}